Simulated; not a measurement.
{"formula": "Ta14NbRu", "space_group": "Cmmm", "property": "Mössbauer parameters", "of": {"nucleus": "99Ru"}, "method": {"name": "r²SCAN", "program": "dft", "known_error": "In our tests its isomer shifts missed 11 measured ones by 0.06 mm/s on average, of a range of 1.9."}, "notes": ["The parameters are for atoms at rest. Velocities are for the γ ray of 89.4 keV. The coupling is eQVzz, for the excited level's tabulated quadrupole moment Q of +231 mb (Stone, IAEA, INDC(NDS)-0833, 2021).", "The isomer shift is against Ru metal, from the density at the nucleus by a straight line that is fitted to the measured shifts of 11 sites. Four of those are complex ions, which we calculated in salts of our own choice. We haven't compared this nucleus's calculated couplings with measured ones.", "Spin–orbit coupling is left out, which can move the gradients at and beside Ta. In our tests it moved some heavy elements' by next to nothing, and Bi's in Bi₂Se₃ by over half."], "structure": {"cell": {"a": 6.568, "b": 9.297, "c": 9.269}, "sites": [["Ta", "2a", 0, 0, 0], ["Ta", "2b", 0.5, 0, 0], ["Ta", "4e", 0.25, 0.25, 0], ["Ta", "4f", 0.25, 0.25, 0.5], ["Ta", "8n", 0, 0.2517, 0.2476], ["Ta", "8o", 0.247, 0, 0.2582], ["Nb", "2c", 0.5, 0, 0.5], ["Ru", "2d", 0, 0, 0.5]], "relaxed_in": "r²SCAN", "starting_structure": "a calculated one from the Alexandria database"}, "values": {"sites": {"Ru": {"isomer_shift_mm_per_s": 0.01, "quadrupole_coupling_mm_per_s": -0.13, "Vzz_1e21_V_per_m2": -1.71, "asymmetry": 0.64, "Vzz_axis": "along a"}}}, "ground_state": {"method": "r²SCAN", "program": "dft", "energy_above_hull_meV_per_atom": 18, "magnetic_order": "none"}, "notes_on_the_results": {"notes": ["By Löwdin's projections, Ru's d orbitals hold 7.26 electrons, and dxy + dx²−y² − (dxz + dyz)/2 − dz² is 0.00, with z along the axis of Vzz. These counts move charge from anions to cations, so they compare only between sites with like neighbours, and to about 0.03 electron. A positive imbalance makes Vzz more positive, but uneven p orbitals, which aren't counted, often outweigh it."]}, "run_times": {"this_property": ["r²SCAN single point with electric field gradients, 2 runs (16 atoms): 14 s (360 k-points) and 22 s (847 k-points) on 16 vCPUs (AMD EPYC).", "r²SCAN single point (16 atoms, 800 k-points): 45 s on 16 vCPUs (AMD EPYC).", "Together these used 22 vCPU-minutes."]}}